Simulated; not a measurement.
{"formula": "Sc3Co7Zn2", "space_group": "R-3m", "property": "plasma frequency and Fermi velocity", "method": {"name": "r²SCAN", "program": "The DFT code and BoltzTraP2 26.3.1", "known_error": "In our tests on 28 metals, its plasma frequencies missed the measured ones by 13% in the median and were mostly too high, most of all in the magnets Fe and FeSn, at 1.7 and 2.6 times the measured."}, "notes": ["BoltzTraP2 interpolated the bands from 1008 irreducible k-points. The sums over the Fermi surface are at 300 K, without spin–orbit coupling. The plasma frequency is Drude's, unscreened. All electrons are taken to have one mean free path λ, which isn't calculated. Correlations that make electrons heavier are left out.", "These are the figures of the magnetic order that is given, and can change much with that order.", "The remaining notes are on the crystal's structure and ground state.", "r²SCAN puts the magnetic metals Cr, Fe and Co too low in energy beside many of their compounds, so one that has been made can seem unstable, most of all where that element is among its competing phases.", "r²SCAN can give a metal moments that are too large, or that the real one lacks, and can choose the wrong order."], "caution": "The crystal's structure or ground state is in some doubt; see the notes after the results.", "values": {"plasma_frequency_eV": 3.3, "rms_fermi_velocity_1e5_m_per_s": 2.99, "resistivity_times_mean_free_path_1e-16_ohm_m2": 16.1, "lowest_plasma_frequency_eV": 3.09, "highest_plasma_frequency_eV": 3.68, "resistivity_times_mean_free_path_along_best_axis_1e-16_ohm_m2": 15.9, "resistivity_times_mean_free_path_along_worst_axis_1e-16_ohm_m2": 16.4, "spin_polarisation_of_current_percent": 46}, "structure": {"cell": {"a": 4.868, "c": 24.188}, "sites": [["Sc", "3a", 0, 0, 0], ["Sc", "6c", 0, 0, 0.1408], ["Co", "3b", 0, 0, 0.5], ["Co", "18h", 0.1659, 0.8341, 0.2484], ["Zn", "6c", 0, 0, 0.3333]], "relaxed_in": "r²SCAN", "starting_structure": "a calculated one from the Alexandria database"}, "ground_state": {"method": "r²SCAN", "program": "dft", "energy_above_hull_meV_per_atom": 19, "magnetic_order": "ferromagnetic", "kind_of_order_is_decided_in_this_method": false}, "notes_on_the_results": {"notes": ["The plasma frequency is 3.09 eV in the ab plane and 3.68 along c, with a root mean square of 3.30.", "The resistivity times λ is 15.9 × 10⁻¹⁶ Ω m² in the ab plane and 16.4 along c, with a harmonic mean of 16.1.", "The mean plasma frequency is 2.82 eV for the majority spin and 1.72 eV for the minority spin, which add in squares. In these sums the two spins have 0.18 and 0.46 states per eV and atom, with root-mean-square velocities of 4.81 and 1.84 × 10⁵ m/s. With one relaxation time, the current's spin polarisation is 46%, in favour of the majority spin.", "The remaining notes are on the crystal's structure and ground state.", "The magnetic order is undecided, since the lowest states are too close to rank with confidence."]}, "run_times": {"this_property": ["r²SCAN single point with band energies, 9 runs (12 atoms, 578 k-points, spin-polarised): from 19 s (bands at 58 k-points) to 53 s (bands at 320 k-points) on 16 vCPUs, summing to 6.0 min.", "BoltzTraP2, band interpolation and Boltzmann transport, 4 runs (12 atoms, 18 bands): from 8 s (58 irreducible k-points) to 19 s (1,008 irreducible k-points) on 4 vCPUs (AMD EPYC), summing to 48 s.", "Together these used 98 vCPU-minutes."]}}